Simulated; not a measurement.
{"material": "A free film of monoclinic (P2₁/c) ZrO2 with (111) faces, 2 layers of cations thick, at its crystal's own lattice, bare", "series": ["A free film of monoclinic (P2₁/c) ZrO2 with (111) faces, at its crystal's own lattice, bare. What changes is the thickness.", "A free film of a compound in the phase monoclinic (P2₁/c) with (111) faces, 2 layers of cations thick, at its crystal's own lattice, bare. What changes is the compound.", "A free film of ZrO2 with faces that come from the fluorite cube's {111}, 2 layers of cations thick, at its crystal's own lattice, bare. What changes is the phase and its face.", "A free film of monoclinic (P2₁/c) ZrO2 with (111) faces, 2 layers of cations thick, bare. What changes is the strain.", "A free film of monoclinic (P2₁/c) ZrO2 with (111) faces, 2 layers of cations thick, at its crystal's own lattice, with both faces ended alike. What changes is the ending."], "method": "Plane-wave PAW DFT in VASP 6.6.1, with static nuclei and a 600 eV cutoff, on a neutral periodic film of Zr8O16 with 14 Å of vacuum and a dipole correction. It was cut from the crystal's r²SCAN+rVV10 structure (indexed on a cell of 5.130, 5.234 and 5.291 Å at 90.0°, 99.1° and 90.0°), with a face of 7.328 × 7.442 Å at 115.0°. Energies are on a 1×2 k-mesh that is shifted off Γ. Levels are on a 2×2 one with Γ, which can miss a band's edge, and so are HSE06's energies, as differences from r²SCAN+rVV10's. One-shot HSE06 is HSE06's energy and levels on r²SCAN+rVV10's orbitals, without self-consistency. There is no vibrational energy, substrate or electrode. The learned potential PET-MAD, with an electrostatic term of ours, relaxed 277 arrangements of a face on 1 cut between the layers of cations, with the inside held, and then 10 whole films. With its steps, r²SCAN+rVV10 relaxed 1 structure. No larger cell was searched, and no other phase unless the film fell into it. Every atom was free, with no symmetry. The other functionals' values are single points on that structure and on its crystal's. By our own marks, a film keeps its phase if at most a twentieth of its middle layers' bonds break, as few are new, and as vectors they lie within 0.42 Å of the crystal's on average. A bond that moves by over 1.2 Å counts as broken.", "known_errors": ["r²SCAN+rVV10's bare surface energies, as means over Wulff shapes, against 17 measured on oxides, nearly all by calorimetry on powders: 28% off on average (our mark is 25%), and 7 are too large in size; the changes between them are 79% off (mark 50%), and 37 of 49 go the right way. This missed our marks. The measurements disagree too: monoclinic ZrO2 has 3.45 J/m² by its heat of solution (Radha et al., 2009), and 1.93 by that of adsorbing water (Drazin and Castro, 2015).", "r²SCAN+rVV10's shifts of the outer atoms, against 18 from diffraction on TiO2, Al2O3, MgO and ZnO: 64% off on average (our mark is 40%), and 12 are too large in size; 16 of 18 have the right sign. This missed our marks.", "The crystals' ionisation energies in HSE06, one-shot or self-consistent, against 9 from photoemission on oxides and GaN: 7% off on average (our mark is 10%), and 3 are too large in size; the changes between them are 71% off (mark 50%), and 24 of 27 go the right way. This missed our marks.", "A search with twice the effort, from another seed, found a lower form, by over 0.02 J/m², in 0 of 40 bare films that keep their phase. The largest gain was 0.00 J/m², or 0% of their mean surface energy.", "The records give the forms so found, but a film with no such start may have missed as much.", "In PBEsol, Quantum ESPRESSO's energies for each area differ from VASP's by 1.1% on average, in 82 of our bare films.", "On average over the 319 of our bare ZrO2 films that had both, one-shot HSE06 differs from self-consistent HSE06 by 0.2% in the energy for each area, +0.05 eV (+0.6%) in the ionisation energy and +0.12 eV (+2.4%) in the gap."], "thickness_at_the_crystal's_density_nm": 0.57, "r²SCAN+rVV10_phase": "Of the 28 bonds that its middle has as cut, it has broken 0, and it has made 0 new. As vectors they lie 0.26 Å from the crystal's. The coordination there is 5.5. So it keeps its phase.", "energies": {"about": "The film's energy over that of its crystal, for the area of its two faces, so it's their mean.", "surface_energy_J_per_m2": {"r²SCAN+rVV10": 1.52, "r²SCAN": 1.313, "PBEsol": 1.257, "LDA": 1.493, "one-shot HSE06": 1.221, "HSE06": 1.221, "spread_as_percent_of_the_main_value": 20}, "the_compound's_usual_phase": "monoclinic (P2₁/c)", "the_film's_energy_over_that_phase's_crystal_meV_per_cation": {"r²SCAN+rVV10": 1171.8, "r²SCAN": 1012.3, "PBEsol": 969.0, "LDA": 1151.4, "one-shot HSE06": 941.8, "HSE06": 941.3}}, "r²SCAN+rVV10_stress": {"about": "The film's stress beyond its crystal's, as the mean of its two faces. It's positive where a face would shrink, and x is along the cell's first axis.", "surface_stress_N_per_m": {"xx": 4.26, "yy": 2.57, "xy": -1.13}}, "levels_eV": {"the_top's_vacuum_over_the_bottom's": {"r²SCAN+rVV10": 0.0, "r²SCAN": 0.0, "PBEsol": 0.0, "LDA": 0.0, "HSE06": 0.0}, "about_the_edges": "Against the vacuum beside each face. The film's own edges are its last filled and first empty levels, wherever in the film they lie. The crystal's edges are those of the bulk, placed by the mean potential at the middle layers' cations, so they leave out surface states and confinement.", "the_film's_own_edges": {"r²SCAN+rVV10": {"top": {"ionisation_energy": 7.09, "electron_affinity": 2.7}, "bottom": {"ionisation_energy": 7.09, "electron_affinity": 2.7}, "gap": 4.39}, "one-shot HSE06": {"top": {"ionisation_energy": 7.83, "electron_affinity": 2.25}, "bottom": {"ionisation_energy": 7.83, "electron_affinity": 2.25}, "gap": 5.58}, "HSE06": {"top": {"ionisation_energy": 7.79, "electron_affinity": 2.32}, "bottom": {"ionisation_energy": 7.79, "electron_affinity": 2.32}, "gap": 5.47}}, "the_crystal's_edges": {"r²SCAN+rVV10": {"top": {"ionisation_energy": 7.19, "electron_affinity": 3.05}, "bottom": {"ionisation_energy": 7.19, "electron_affinity": 3.05}, "gap": 4.15}, "one-shot HSE06": {"top": {"ionisation_energy": 7.94, "electron_affinity": 2.62}, "bottom": {"ionisation_energy": 7.93, "electron_affinity": 2.62}, "gap": 5.31}, "HSE06": {"top": {"ionisation_energy": 7.9, "electron_affinity": 2.68}, "bottom": {"ionisation_energy": 7.9, "electron_affinity": 2.68}, "gap": 5.22}}}, "r²SCAN+rVV10_structure": {"about": "Coordinations are Hoppe's effective ones, with their weighted bond lengths. An anion's charge is Bader's, with its hydrogens'. A face's anions are those down to 1.2 Å under its outer layer of cations.", "space_group_within_0.05_A": "P-1", "its_cut_leaves_two_like_faces": true, "the_crystal": {"coordination": 6.7, "bond_A": 2.143, "bader_charge_e": 2.67, "anions": ["4 O on 3 cations at 2.10 Å, -1.31 e", "4 O on 4 cations at 2.21 Å, -1.36 e"]}, "layers_of_cations_from_the_top": {"coordination": [5.5, 5.5], "bond_A": [2.113, 2.113], "bader_charge_e": [2.63, 2.63]}, "spacings_between_them_A": [2.801], "their_changes_from_the_crystal's_percent": [-1.3], "each_face's_anions_and_any_foreign_ones_inside": {"top": ["2 O on 2 cations at 2.01 Å, -1.27 e", "4 O on 3 cations at 2.15 Å, -1.33 e", "2 O on 4 cations at 2.21 Å, -1.34 e"], "bottom": ["2 O on 2 cations at 2.01 Å, -1.27 e", "4 O on 3 cations at 2.15 Å, -1.33 e", "2 O on 4 cations at 2.21 Å, -1.34 e"]}, "cell_A": [[7.328, 0.0, 0.0], [-3.15, 6.743, 0.0], [0.0, 0.0, 19.0]], "fractional_positions": {"O": "0.4336 0.2309 0.6313; 0.6201 0.9360 0.6164; 0.0715 0.3240 0.6161; 0.0498 0.8203 0.6053; 0.2724 0.6523 0.5471; 0.6752 0.5289 0.5430; 0.2126 0.1379 0.5205; 0.8338 0.2319 0.5160; 0.8237 0.8932 0.4840; 0.4450 0.9872 0.4795; 0.9824 0.5962 0.4570; 0.3854 0.4728 0.4529; 0.6079 0.3047 0.3946; 0.5862 0.8012 0.3839; 0.0375 0.1891 0.3837; 0.2240 0.8941 0.3687", "Zr": "0.3664 0.9718 0.5856; 0.8962 0.0224 0.5794; 0.3586 0.4054 0.5681; 0.9586 0.5164 0.5617; 0.6991 0.6088 0.4383; 0.2991 0.7196 0.4318; 0.7614 0.1028 0.4205; 0.2913 0.1532 0.4144"}}, "run_times": ["a crystal's r²SCAN+rVV10 relaxation in VASP, with steps from PET-MAD, 10 runs (12 to 24 atoms): 274 to 1,537 s each on 16 vCPUs (AMD EPYC, Intel Xeon).", "a search of the faces with the learned potential PET-MAD, 2 runs (24 atoms): 127 to 155 s each on 16 vCPUs (AMD EPYC, Intel Xeon).", "a film's r²SCAN+rVV10 relaxation in VASP, with steps from PET-MAD (24 atoms): 234 s on 16 vCPUs (AMD EPYC).", "a film's single points in VASP, in r²SCAN+rVV10, r²SCAN, PBEsol and the LDA, with Bader's charges by critic2 (24 atoms): 516 s on 16 vCPUs (AMD EPYC).", "a film's one-shot HSE06 single point in VASP, after one in r²SCAN+rVV10 (24 atoms): 272 s on 16 vCPUs (AMD EPYC).", "a film's HSE06 single point in VASP, after one in r²SCAN+rVV10 (24 atoms): 1,768 s on 16 vCPUs (AMD EPYC).", "a crystal's single points in VASP, in r²SCAN+rVV10, r²SCAN, PBEsol and the LDA, with Bader's charges by critic2 (12 atoms): 274 s on 8 vCPUs (AMD EPYC).", "a crystal's one-shot HSE06 single point in VASP, after one in r²SCAN+rVV10, 2 runs (12 atoms): 165 to 197 s each on 8 vCPUs (AMD EPYC, Intel Xeon).", "a crystal's HSE06 single point in VASP, after one in r²SCAN+rVV10, 2 runs (12 atoms): 995 to 1,148 s each on 32 vCPUs (AMD EPYC, Intel Xeon).", "a crystal's single points in VASP, in r²SCAN+rVV10, r²SCAN, PBEsol and the LDA, with Bader's charges by critic2 (12 atoms): 179 s on 16 vCPUs (AMD EPYC).", "a crystal's r²SCAN+rVV10 relaxation in VASP, with steps from PET-MAD, 2 runs (12 atoms): 330 to 446 s each on 8 vCPUs (Intel Xeon)."]}